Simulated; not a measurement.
{"formula": "NiZnSb", "space_group": "F-43m", "property": "plasma frequency and Fermi velocity", "method": {"name": "r²SCAN", "program": "The DFT code and BoltzTraP2 26.3.1", "known_error": "In our tests on 28 metals, its plasma frequencies missed the measured ones by 13% in the median and were mostly too high, most of all in the magnets Fe and FeSn, at 1.7 and 2.6 times the measured."}, "notes": ["BoltzTraP2 interpolated the bands from 145 irreducible k-points. The sums over the Fermi surface are at 300 K, without spin–orbit coupling. The plasma frequency is Drude's, unscreened. All electrons are taken to have one mean free path λ, which isn't calculated. Correlations that make electrons heavier are left out."], "structure": {"cell": {"a": 5.882}, "sites": [["Ni", "4a", 0, 0, 0], ["Zn", "4c", 0.25, 0.25, 0.25], ["Sb", "4d", 0.75, 0.75, 0.75]], "relaxed_in": "r²SCAN", "starting_structure": "a calculated one from the Materials Project"}, "values": {"plasma_frequency_eV": 6.82, "rms_fermi_velocity_1e5_m_per_s": 9.14, "resistivity_times_mean_free_path_1e-16_ohm_m2": 9.82}, "ground_state": {"method": "r²SCAN", "program": "dft", "energy_above_hull_meV_per_atom": 0, "magnetic_order": "none"}, "run_times": {"this_property": ["r²SCAN single point with band energies, 3 runs (3 atoms, 1,024 k-points): from 4 s (bands at 145 k-points) to 7 s (bands at 320 k-points) on 4 vCPUs, summing to 18 s.", "BoltzTraP2, band interpolation and Boltzmann transport, 2 runs (3 atoms, 3 bands): 9 s (145 irreducible k-points) and 13 s (56 irreducible k-points) on 4 vCPUs (Intel Xeon).", "Together these used 2.7 vCPU-minutes."]}}